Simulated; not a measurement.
{"formula": "CaMnF6", "space_group": "R-3", "property": "effective masses", "method": {"name": "r²SCAN+U without spin–orbit coupling or phonons, as the bare bands' conductivity masses, averaged over each edge's carriers at 300 K", "program": "The DFT code and BoltzTraP2 26.3.1"}, "notes": ["A carrier's mass is the harmonic mean over directions.", "The distance to the next band is the least at one k-point, among the states within 0.1 eV of the edge.", "A density-of-states mass is that of one band with both spins which would hold as many carriers.", "The moments are held in their order, which a real crystal may have lost at 300 K. Another order, even of nearly the same energy, can halve or double a heavy mass.", "These masses can depend strongly on the U, and with the same U two codes differed by a quarter in one of our tests. Real carriers in such a crystal may hop as small polarons, which are left out.", "Coordinates of k are in the reciprocal axes of the conventional cell.", "The remaining notes are on the crystal's structure and ground state.", "In our tests on five chlorides and bromides, the gap in r²SCAN with a U was up to 1.5 eV too narrow. We have tested no fluoride, whose gap may be several eV too narrow.", "r²SCAN+U can choose the wrong magnetic order, or give one to a crystal that really has none."], "caution": "Some of these results are doubtful; see the notes after them.", "structure": {"cell": {"a": 5.196, "c": 14.225}, "sites": [["Ca", "3a", 0, 0, 0], ["Mn", "3b", 0, 0, 0.5], ["F", "18f", 0.01, 0.2883, 0.5738]], "relaxed_in": "r²SCAN+U (U = 1.7 eV on Mn)", "starting_structure": "a calculated one from the Materials Project"}, "values": {"electron_mass_mₑ": 8.5, "electron_masses_by_direction_mₑ": {"in the ab plane": 8.7, "along c": 8.0}, "electron_density_of_states_mass_mₑ": 13, "effective_density_of_conduction_states_at_300_K_per_cm3": 1.1e+21, "conduction_bottom_at": "zone-boundary point k = (0, 0.5, 1)", "distance_to_the_next_conduction_band_of_its_spin_eV": 0.0, "distance_to_the_conduction_bottom_of_the_other_spin_eV": 0.66, "hole_mass_mₑ": 7.2, "hole_masses_by_direction_mₑ": {"in the ab plane": 7.3, "along c": 6.9}, "hole_density_of_states_mass_mₑ": 12, "effective_density_of_valence_states_at_300_K_per_cm3": 1e+21, "valence_top_at": "zone-boundary point k = (0, 0.5, 1)", "distance_to_the_next_valence_band_of_its_spin_eV": 0.01, "distance_to_the_valence_top_of_the_other_spin_eV": 0.35}, "ground_state": {"method": "r²SCAN+U", "program": "dft", "energy_above_hull_meV_per_atom": 0, "magnetic_order": "ferromagnetic", "kind_of_order_is_decided_in_this_method": false}, "notes_on_the_results": {"notes": ["The remaining notes are on the crystal's structure and ground state.", "The magnetic order is undecided, since the lowest states are too close to rank with confidence.", "The gap depends on the order: in r²SCAN+U and on the same k-points, another state, with opposed spins and no net moment, has a gap that is 0.06 eV wider."], "on_the_method": {"known_error": "We have no test on magnets or on bands as narrow as its electrons' and holes', whose masses depend strongly on the functional and the U, and whose real carriers often hop as small polarons."}}, "run_times": {"this_property": ["r²SCAN+U single point with band energies, 5 runs (8 atoms, 432 k-points, spin-polarised): from 10 s (bands at 41 k-points) to 20 s (bands at 320 k-points) on 16 vCPUs (AMD EPYC), summing to 75 s.", "BoltzTraP2, band interpolation and Boltzmann transport (8 atoms, 8 bands, 390 irreducible k-points): 10 s on 4 vCPUs (AMD EPYC).", "Together these used 21 vCPU-minutes."]}}